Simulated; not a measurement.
{"formula": "Pd7SnAs2Te2", "space_group": "I4/mmm", "property": "Bader charges", "method": {"name": "r²SCAN, with Bader's analysis of the density", "program": "our DFT code", "known_error": "In our tests on over 100 crystals, our DFT code's and VASP's mean charges of an element differed by 0.01 e in the median, and by about 0.3 e at most, in perchlorates, where our DFT code's match a calculation with all the electrons."}, "notes": ["Sites are numbered by element in the order of the structure's list, and are given only where an element's atoms differ by 0.05 e or more.", "A Bader charge is not an oxidation state: in a salt it's usually smaller, and in an alloy it also counts how the atoms share the space.", "Our own script averages the atoms' charges, and gives any maximum of the density on a bond between two like atoms of a non-metal or metalloid to those atoms.", "Electrons between the atoms, as in an electride, count as an atom's unless the density has a maximum there.", "The values leave out spin–orbit coupling."], "structure": {"cell": {"a": 3.957, "c": 29.618}, "sites": [["Pd", "2a", 0, 0, 0], ["Pd", "4e", 0, 0, 0.2007], ["Pd", "8g", 0, 0.5, 0.0698], ["Sn", "2b", 0, 0, 0.5], ["As", "4e", 0, 0, 0.1189], ["Te", "4e", 0, 0, 0.2917]], "relaxed_in": "r²SCAN", "starting_structure": "a calculated one from the Alexandria database"}, "values": {"mean_charges_e": {"Pd": -0.19, "Sn": 0.82, "As": 0.16, "Te": 0.11}, "charges_of_unlike_sites_e": {"Pd1": -0.36, "Pd2": -0.12, "Pd3": -0.19}, "mean_basin_volumes_Å3": {"Pd": 17.5, "Sn": 15.8, "As": 19.8, "Te": 26.9}}, "ground_state": {"method": "r²SCAN", "program": "our DFT code", "energy_above_hull_meV_per_atom": 21, "magnetic_order": "none"}, "run_times": {"this_property": ["Our DFT code, r²SCAN single point with Bader charges (12 atoms, 400 k-points): 38 s on 4 vCPUs (AMD EPYC)."]}}